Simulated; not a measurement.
{"material": "amorphous Si₈₆La₁₄ oxynitride with 62% N", "family": "silicate glasses and oxynitrides", "design": {"base": "Si", "second": "La", "second_percent": 14, "third": null, "third_percent": 0, "fourth": null, "fourth_percent": 0, "nitrogen": 62}, "nominal_atomic_percent": {"La": 5.66, "N": 36.93, "O": 22.64, "Si": 34.77}, "method": "One cell of this glass, which learned potentials quenched from the melt and DFT then relaxed. One cell's values scatter about the glass's. Springs kept the hot anions from pairing. So fast a quench leaves more disorder than a real glass has, and the composition may really crystallise or unmix. VASP then calculated the cells in r²SCAN+rVV10 at one k-point, without spin. A cell counts as relaxed if no force is over 0.15 eV/Å. A learned potential proposes how the ions follow a strain or a field, and directions in which it slides are pinned. That can leave one cell's modulus a fifth too high. The moduli are Voigt's averages, an upper bound. Neighbours are counted within 1.32 times the cation's usual distance to its three nearest anions, and their means are over the cations. The mean bond length averages each kind of bond's median. The formation energy is from the elements' crystals and molecules, whose runs had their own cutoff and k-meshes, with no correction. The electrons' responses are plain r²SCAN's. The spectrum is of independent electrons on a finer mesh, with the empty bands raised by HSE06's shift. Tauc's line is fitted where α is 30,000 to 200,000 per cm, and no gap is given where it ends well below the cells' lowest transitions. The index is at 633 nm, from ε∞ in a finite field, with that spectrum's dispersion.", "check_against_measurements": {"summary": "Against measurements on dense films and bulk glasses of oxides and oxynitrides, this method's mean error, and its root-mean-square error in a change, were: density 1% low and 5% (45 cases); Young's modulus 18% low and 21% (29 cases); index 1% high and 3% (34 cases); dielectric constant κ 3% low and 37% (76 cases); Tauc gap 13% low and 23% (31 cases, and 1 with no value). Over amorphous materials of all sorts, they were 1% high and 2% for 50 bond lengths, and 1% high and 13% for 53 coordination numbers. No formation energy or thermal conductivity was compared.", "properties": {"density": {"bar": "met", "least_change_taken_as_resolved": "12%"}, "Young's modulus": {"bar": "missed, with an error in a change of 21% (23% among films), against a bar of 11% and 64% for predicting no change", "least_change_taken_as_resolved": "26%"}, "refractive index": {"bar": "missed, with an error in a change of 4.1% among films, against a bar of 3.5% and 19% for predicting no change", "least_change_taken_as_resolved": "7%"}, "dielectric constant κ": {"bar": "missed, with an error in a change of 37% (45% among films), against a bar of 15% and 90% for predicting no change", "least_change_taken_as_resolved": "45%"}, "Tauc gap": {"bar": "missed, with an error in a change of 23%, against a bar of 9% and 39% for predicting no change", "least_change_taken_as_resolved": "26%"}, "mean bond length": {"bar": "missed, with an error in a change of 2.7% among films, against a bar of 2% and 22% for predicting no change", "least_change_taken_as_resolved": "4%"}, "mean coordination number": {"bar": "missed, with an error in a change of 13% (15% among films), against a bar of 10% and 69% for predicting no change", "least_change_taken_as_resolved": "17%"}}}, "atoms_in_the_cell": {"La": 6, "N": 38, "O": 22, "Si": 35}, "density_g_per_cm3": 3.581, "youngs_modulus_gpa": 143.141, "mean_coordination": 4.488, "mean_bond_length_angstrom": 1.945, "formation_energy_ev_per_atom": -1.831, "static_dielectric_constant": 10.726, "refractive_index": 1.948, "tauc_gap_ev": 4.469, "bulk_modulus_gpa": 108.937, "shear_modulus_gpa": 55.87, "electronic_dielectric_constant": 3.696, "hse06_gap_between_levels_at_gamma_ev": 4.187, "failures": [], "structure_from_the_learned_potential": {"cubic_cell_side_angstrom": 10.791, "positions_angstrom": {"La": [[2.261, 8.822, 6.676], [6.003, 8.208, 7.791], [6.632, 10.251, 2.145], [10.507, 2.757, 3.173], [3.398, 4.591, 4.858], [0.762, 1.797, 6.866]], "N": [[9.191, 7.33, 3.769], [2.272, 0.369, 2.87], [8.615, 3.517, 1.842], [0.578, 4.856, 4.802], [7.359, 1.798, 3.515], [6.8, 2.561, 7.472], [1.664, 0.348, 0.152], [4.217, 3.696, 7.37], [5.365, 3.217, 5.044], [6.378, 1.639, 1.163], [5.57, 6.171, 0.638], [4.315, 10.684, 0.772], [3.683, 4.458, 9.825], [6.237, 8.527, 4.086], [8.562, 9.875, 4.134], [3.331, 9.662, 9.064], [9.434, 4.662, 10.021], [7.402, 7.006, 9.509], [0.22, 9.098, 10.345], [3.459, 2.302, 0.845], [0.807, 9.062, 1.852], [0.945, 10.491, 8.124], [3.054, 8.04, 0.606], [1.268, 3.904, 10.455], [9.888, 1.055, 4.944], [6.771, 0.672, 5.558], [8.005, 7.613, 6.197], [10.69, 6.806, 6.201], [7.507, 8.228, 1.394], [4.566, 6.401, 3.163], [2.43, 5.79, 7.046], [2.643, 1.856, 8.895], [9.791, 0.692, 0.913], [6.668, 4.417, 9.58], [6.165, 5.411, 6.418], [0.338, 4.082, 7.655], [5.268, 1.979, 9.515], [3.135, 8.368, 3.357]], "O": [[4.254, 7.926, 5.803], [4.674, 6.258, 8.693], [5.859, 3.941, 2.293], [0.79, 9.493, 4.399], [4.653, 1.014, 7.1], [2.551, 0.166, 5.619], [6.696, 10.369, 8.01], [8.711, 5.125, 5.158], [8.007, 2.044, 9.908], [10.453, 2.166, 9.274], [9.245, 10.703, 9.125], [2.31, 2.497, 4.542], [4.607, 0.946, 3.889], [7.199, 5.994, 2.886], [10.038, 9.429, 6.27], [9.826, 8.211, 8.351], [2.487, 5.691, 1.832], [8.55, 5.439, 7.695], [0.101, 4.648, 1.733], [9.114, 6.248, 1.182], [0.873, 6.595, 0.072], [5.56, 8.676, 10.362]], "Si": [[3.545, 5.115, 8.147], [3.003, 1.033, 4.326], [5.219, 5.276, 9.993], [7.841, 8.317, 4.562], [4.977, 1.52, 0.333], [7.106, 2.816, 2.095], [5.807, 5.563, 2.246], [0.229, 10.336, 0.754], [1.27, 8.127, 0.437], [10.04, 6.032, 4.749], [5.819, 3.77, 6.574], [8.054, 5.47, 9.245], [9.597, 7.937, 6.802], [10.736, 3.812, 9.274], [4.024, 9.251, 10.559], [8.184, 0.751, 4.631], [6.653, 7.52, 0.121], [8.31, 7.044, 2.307], [6.773, 2.76, 9.183], [2.852, 0.738, 1.276], [10.133, 10.121, 4.803], [4.698, 7.871, 4.232], [2.746, 3.079, 10.258], [1.829, 9.485, 3.114], [6.32, 0.862, 7.161], [5.904, 1.765, 4.526], [0.818, 5.319, 6.588], [9.357, 1.207, 10.123], [4.181, 2.135, 8.176], [9.37, 4.686, 0.95], [1.314, 5.219, 0.776], [2.171, 0.129, 9.275], [3.346, 7.122, 2.094], [10.43, 9.631, 8.881], [7.756, 5.788, 6.31]]}}, "structure_relaxed_by_dft": {"cubic_cell_side_angstrom": 10.779, "positions_angstrom": {"La": [[2.236, 8.758, 6.651], [5.977, 8.203, 7.791], [6.827, 10.281, 2.016], [10.11, 3.171, 3.613], [3.398, 4.581, 4.802], [0.808, 1.745, 6.881]], "N": [[9.212, 7.366, 3.743], [2.276, 0.338, 2.881], [8.546, 3.562, 1.827], [0.63, 4.986, 4.789], [7.358, 1.848, 3.516], [6.78, 2.55, 7.443], [1.638, 0.344, 0.164], [4.199, 3.695, 7.351], [5.348, 3.224, 5.021], [6.369, 1.656, 1.144], [5.603, 6.157, 0.639], [4.316, 10.662, 0.778], [3.699, 4.439, 9.82], [6.227, 8.572, 4.029], [8.548, 9.891, 4.11], [3.35, 9.617, 9.077], [9.44, 4.649, 9.975], [7.401, 6.981, 9.471], [0.244, 9.051, 10.322], [3.453, 2.289, 0.861], [0.802, 9.027, 1.856], [0.978, 10.434, 8.115], [3.063, 8.003, 0.635], [1.275, 3.901, 10.419], [9.843, 1.084, 4.994], [6.731, 0.664, 5.531], [7.987, 7.593, 6.153], [10.698, 6.866, 6.226], [7.543, 8.187, 1.368], [4.587, 6.41, 3.164], [2.44, 5.83, 7.062], [2.633, 1.833, 8.899], [9.665, 0.555, 0.842], [6.677, 4.4, 9.554], [6.175, 5.398, 6.377], [0.356, 4.065, 7.602], [5.255, 1.978, 9.499], [3.088, 8.318, 3.399]], "O": [[4.292, 7.933, 5.813], [4.688, 6.247, 8.69], [5.82, 3.951, 2.296], [0.749, 9.483, 4.409], [4.626, 1.012, 7.085], [2.555, 0.098, 5.6], [6.675, 10.352, 7.993], [8.788, 5.129, 5.109], [7.997, 2.018, 9.856], [10.449, 2.148, 9.248], [9.25, 10.678, 9.022], [2.3, 2.48, 4.642], [4.573, 0.97, 3.876], [7.222, 5.997, 2.897], [9.967, 9.452, 6.281], [9.793, 8.18, 8.357], [2.478, 5.638, 1.891], [8.558, 5.42, 7.646], [0.098, 4.555, 1.743], [9.156, 6.216, 1.18], [0.882, 6.553, 0.121], [5.58, 8.654, 10.363]], "Si": [[3.548, 5.112, 8.148], [2.973, 1.013, 4.326], [5.235, 5.259, 9.987], [7.812, 8.34, 4.531], [4.96, 1.507, 0.331], [7.062, 2.836, 2.077], [5.821, 5.576, 2.252], [0.203, 10.294, 0.752], [1.273, 8.093, 0.452], [10.085, 6.164, 4.741], [5.807, 3.764, 6.55], [8.056, 5.451, 9.202], [9.55, 7.955, 6.808], [10.744, 3.795, 9.236], [4.036, 9.221, 10.576], [8.149, 0.761, 4.627], [6.676, 7.494, 0.106], [8.348, 7.026, 2.288], [6.761, 2.745, 9.154], [2.835, 0.723, 1.292], [10.102, 10.147, 4.815], [4.697, 7.898, 4.223], [2.746, 3.064, 10.262], [1.804, 9.465, 3.131], [6.293, 0.853, 7.136], [5.868, 1.765, 4.507], [0.841, 5.365, 6.599], [9.336, 1.164, 10.066], [4.161, 2.135, 8.165], [9.378, 4.65, 0.914], [1.315, 5.166, 0.809], [2.185, 0.09, 9.285], [3.33, 7.087, 2.124], [10.437, 9.593, 8.864], [7.761, 5.777, 6.263]]}}, "run_times": ["melt and quench on the learned potential PET-MAD-S 1.6 (with VASP's single points, to correct its pressure), 6 runs (99 to 104 atoms): 4,531 to 8,458 s each on 4 vCPUs (AMD EPYC, Intel Xeon).", "r²SCAN+rVV10 relaxation in VASP, 6 runs (99 to 104 atoms): 213 to 1,697 s each on 16 vCPUs (AMD EPYC).", "r²SCAN response to a field in VASP, 4 runs (99 to 104 atoms): 827 to 1,804 s each on 16 vCPUs (AMD EPYC).", "r²SCAN+rVV10 force constants in VASP, 4 runs (99 to 104 atoms): 442 to 691 s each on 16 vCPUs (AMD EPYC, Intel Xeon).", "r²SCAN+rVV10 elastic constants in VASP, 6 runs (99 to 104 atoms): 800 to 1,397 s each on 16 vCPUs (AMD EPYC, Intel Xeon).", "HSE06 levels in VASP, 4 runs (99 to 104 atoms): 191 to 208 s each on 16 vCPUs (AMD EPYC, Intel Xeon).", "r²SCAN optical spectrum in VASP, 4 runs (99 to 104 atoms): 741 to 938 s each on 16 vCPUs (AMD EPYC)."]}